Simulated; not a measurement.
{"formula": "CaLaSn", "space_group": "I4/mmm", "property": "surface energy and work function", "of": {"face": "(1 0 1)", "terminations": ["Ca, with La at 0.80 Å beneath it as cut", "La, with Sn at 0.88 Å beneath it as cut"]}, "method": {"name": "r²SCAN on a slab", "program": "dft", "known_error": "In our r²SCAN tests, work functions were 0.2 eV too low on average and up to 0.7 (37 faces of 16 crystals), and five elements' mean surface energies within 21% of measurement; compounds' are untested."}, "notes": ["The surface stress is rough: in our test on one face of a metal, it went from 0.8 to 1.9 N/m with the mesh and the thickness.", "The cut breaks 9.2 Ca–La (3.88 Å), 9.2 La–Sn (3.45 Å), 4.6 Ca–Ca (3.39 Å) and 4.6 Ca–Sn (3.38 Å) bonds per nm², for the two new faces together.", "The slab's two sides differ, so its energy and stress are their means, and any pair of numbers is in the order of the terminations.", "The slab is bare and stoichiometric. A learned potential (PET-OMat) chose its cut and starting positions, from which r²SCAN relaxed it, with its middle held. A reconstruction may have been missed, and no other thickness was tried.", "The values leave out spin–orbit coupling."], "structure": {"cell": {"a": 4.79, "c": 17.477}, "sites": [["Ca", "4c", 0, 0.5, 0], ["La", "4e", 0, 0, 0.1743], ["Sn", "4e", 0, 0, 0.3637]], "relaxed_in": "r²SCAN", "starting_structure": "a guess, made by putting other elements into another crystal's structure, and relaxing or resizing it with learned potentials", "slab": {"atoms": 18, "thickness_A": 13.9, "surface_cell": {"a": 4.79, "b": 9.37, "gamma": 104.8}}}, "values": {"mean_surface_energy_J_per_m2": 0.92, "work_function_eV": [2.69, 2.37], "mean_tensile_surface_stress_averaged_over_directions_N_per_m": 0.5, "outer_atoms_move_out_from_slab_middle_A": [{"Ca": 0.24}, {"La": -0.38}]}, "ground_state": {"method": "r²SCAN", "program": "dft", "energy_above_hull_meV_per_atom": 0, "magnetic_order": "none"}, "notes_on_the_results": {"notes": ["Another cut of this face gives 0.9 J/m²."]}, "run_times": {"this_property": ["The learned potential PET-OMat, first guess at the structure, which DFT may not use (6 atoms): 9 s on 4 vCPUs (AMD EPYC).", "The learned potential PET-OMat, screening and relaxations of candidate slabs, 3 runs (at most 112 atoms): from 26 s (1 face) to 4.0 min (12 faces) on 16 vCPUs, summing to 5.1 min.", "r²SCAN relaxation in a fixed cell, 5 runs (cell with vacuum): from 12 s (12 atoms, 64 k-points, 4 steps) to 2.0 min (48 atoms, 16 k-points, 6 steps) on 16 vCPUs (AMD EPYC), summing to 6.3 min.", "r²SCAN single point, 4 runs: from 44 s (12 atoms, 144 k-points, cell with vacuum) to 2.5 min (6 atoms, 1,080 k-points) on 4 vCPUs (Intel Xeon), summing to 7.1 min.", "r²SCAN single point, 6 runs: from 27 s (12 atoms, 540 k-points) to 1.7 min (48 atoms, 36 k-points, cell with vacuum) on 16 vCPUs, summing to 7.1 min.", "Together these used 5.4 vCPU-hours.", "These runs were for 5 cuts of its faces together."]}}